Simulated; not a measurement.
{"formula": "Au4Ge", "space_group": "Cmmm", "property": "electric field gradients and quadrupole couplings", "method": {"name": "r²SCAN", "program": "dft", "known_error": "These runs use's own PAW data, which differ from the ground state's."}, "notes": ["The gradients are for atoms at rest. Vzz is the tensor's principal value of largest size. A coupling is the size of eQVzz/h, for the isotope's tabulated quadrupole moment Q (Stone, IAEA, INDC(NDS)-0833, 2021). A site's number counts its element's sites in the structure's order.", "Spin–orbit coupling is left out, which can move the gradients at and beside Au. In our tests it moved some heavy elements' by next to nothing, and Bi's in Bi₂Se₃ by over half."], "caution": "Some of these results are doubtful; see the notes after them.", "values": {"sites": {"Au1": {"Vzz_1e21_V_per_m2": 1.62, "asymmetry": 0.55, "Vzz_axis": "along c", "isotope": "197Au", "quadrupole_coupling_size_MHz": 21.5, "highest_NQR_line_MHz": 11.3}, "Au2": {"Vzz_1e21_V_per_m2": -2.71, "asymmetry": 0.45, "Vzz_axis": "along b", "isotope": "197Au", "quadrupole_coupling_size_MHz": 35.9, "highest_NQR_line_MHz": 18.5}, "Ge": {"Vzz_1e21_V_per_m2": 5.84, "asymmetry": 0.07, "isotope": "73Ge", "quadrupole_coupling_size_MHz": 27.7, "highest_NQR_line_MHz": 4.61}}}, "structure": {"cell": {"a": 4.335, "b": 9.855, "c": 4.344}, "sites": [["Au", "4i", 0, 0.3495, 0], ["Au", "4j", 0, 0.1499, 0.5], ["Ge", "2a", 0, 0, 0]], "relaxed_in": "r²SCAN", "starting_structure": "a calculated one from the Alexandria database"}, "ground_state": {"method": "r²SCAN", "program": "dft", "energy_above_hull_meV_per_atom": 93, "magnetic_order": "none"}, "notes_on_the_results": {"notes": ["At Au1, a coarser mesh of k-points changes the gradient by 14%.", "At Au2, a coarser mesh of k-points changes the gradient by 12%.", "By Löwdin's projections in the DFT code, Au1's d orbitals hold 9.70 electrons, and dxy + dx²−y² − (dxz + dyz)/2 − dz² is −0.10, with z along the axis of Vzz; Au2's d orbitals hold 9.72 electrons, and dxy + dx²−y² − (dxz + dyz)/2 − dz² is +0.02, with z along the axis of Vzz. These counts move charge from anions to cations, so they compare only between sites with like neighbours, and to about 0.03 electron. A positive imbalance makes Vzz more positive, but uneven p orbitals, which aren't counted, often outweigh it.", "The gradient at Au1 and Au2 is less sure than the known error says. Those of linear gold(I) were 11 to 38% too small, and those of square-planar gold(III) up to 1.9 mm/s off, most of all where the measured one is near zero.", "At Ge, a coarser mesh of k-points may change the gradient by up to a quarter, or by 0.04 × 10²¹ V/m² where it is small.", "The remaining notes are on the crystal's structure and ground state.", "Started from a learned potential's guess instead, DFT relaxes the crystal into another form, with space group Cmmm and 18.55 Å³ per atom, which is 4 meV per atom lower."]}, "run_times": {"this_property": ["r²SCAN single point with electric field gradients (5 atoms, 4,500 k-points): 55 s on 4 vCPUs (Intel Xeon).", "r²SCAN single point with electric field gradients on a coarser k-mesh as a check (5 atoms, 2,160 k-points): 44 s on 4 vCPUs (Intel Xeon).", "r²SCAN single point (5 atoms, 900 k-points): 34 s on 4 vCPUs (Intel Xeon).", "Together these used 8.9 vCPU-minutes."]}}